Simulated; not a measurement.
{"formula": "Mg3(PO4)2", "space_group": "P2_1/c", "property": "orbital make-up of the electronic states", "method": {"name": "r²SCAN, with Löwdin's projections of the states", "program": "our DFT code", "known_error": "In our tests on 61 crystals, our DFT code and VASP agreed within 0.05 eV on a centre and 1 point on a share nine times in ten, but another choice of orbitals often changes a share by 10 to 60% of itself, and typically moves a centre by 0.1 eV, or by 0.3 for an early metal's d and 0.7 for a metal's p."}, "notes": ["Our DFT code projects the states on free atoms' orbitals, made orthogonal by Löwdin's method, and our own script averages over energy, so counts and shares are approximate.", "A shell's centre is the mean energy of the middle 80% of its filled states, over all its element's atoms, and its marks are the means around their 10% and 90% points. Its count includes its share of the bonds, so a formally empty shell has one too.", "What a shell has below the lowest energy that is counted, as in the 2s bands of N, O and F, is left out, so its count can be short.", "Energies are from the valence-band top, and states are counted down to −12 eV. A shell may have gaps between its marks, so its centre is a mean and needn't be a level. Weight in a distant band can pull a mark far out, and the centre too.", "The shares of the highest filled and the lowest empty state are means over any states that are degenerate with them. Those within 0.3 eV can differ, since a flatter band nearby can outweigh that state.", "The remaining notes are on the crystal's structure and ground state.", "A crystal with this formula and space group has been made, but this one began from another, predicted structure, and needn't have the same arrangement of atoms.", "The gap in r²SCAN is typically 20 to 30% too narrow, by our tests."], "caution": "Some of these results are doubtful; see the notes after them.", "values": {"filled_shells": {"P 3p": {"electrons_per_atom": 1.0, "centre_eV": -5.08, "lower_mark_eV": -5.7, "upper_mark_eV": -3.1}, "O 2p": {"electrons_per_atom": 5.2, "centre_eV": -2.7, "lower_mark_eV": -5.9, "upper_mark_eV": -0.5}}, "shares_within_0.3_eV_of_the_valence_band_top_percent": {"O 2p": 98, "the rest": 1}, "shares_within_0.3_eV_of_the_conduction_band_bottom_percent": {"O 2p": 4, "P 3p": 1, "the rest": 96}, "shares_of_the_highest_filled_state_percent": {"O 2p": 99, "the rest": 1}, "shares_of_the_lowest_empty_state_percent": {"O 2p": 2, "P 3p": 1, "the rest": 98}}, "structure": {"cell": {"a": 5.545, "b": 9.137, "c": 5.7, "beta": 106.91}, "sites": [["Mg", "2a", 0, 0, 0], ["Mg", "4e", 0.3539, 0.1408, 0.6004], ["P", "4e", 0.2275, 0.6413, 0.0692], ["O", "4e", 0.0082, 0.2379, 0.497], ["O", "4e", 0.2343, 0.5308, 0.2766], ["O", "4e", 0.2558, 0.5418, 0.8536], ["O", "4e", 0.4721, 0.7317, 0.1308]], "relaxed_in": "r²SCAN", "starting_structure": "a calculated one from the Alexandria database"}, "ground_state": {"method": "r²SCAN", "program": "our DFT code", "energy_above_hull_meV_per_atom": 53, "magnetic_order": "none"}, "notes_on_the_results": {"notes": ["The rest of the states lies in shells that aren't named, such as most elements' outer s, or in no orbital, as between the atoms. At the conduction-band bottom it is so large that the named shells are a poor description. Most metals' empty p shells aren't projected on, so their neighbours' counts and shares take in part of that weight.", "The remaining notes are on the crystal's structure and ground state.", "The crystal lies 53 meV per atom above another structure of this formula, a measured one (COD 2017953) in space group P2_1/c too but with its atoms arranged differently."]}, "run_times": {"this_property": ["Our DFT code, r²SCAN single point with density of states (26 atoms, 75 k-points, 660-point k-mesh for the density of states): 39 s on 16 vCPUs (Intel Xeon)."]}}